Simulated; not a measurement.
{"formula": "Mg(NH3)2Cl2", "space_group": "C2/m", "property": "point defect", "of": {"defect": "Mg vacancy"}, "method": {"name": "r²SCAN+rVV10 supercell at one k-point, searched from several starting structures in PBEsol, corrected for its size, and set against HSE06's band edges", "program": "VASP 6.6.1, with our DFT code for the band edges and the permittivity, and pydefect 0.10.1 for the correction"}, "notes": ["Charges from +2 to −2 were calculated, in a supercell of 88 atoms whose images lie 10.9 Å apart. There, at one mean-value k-point, away from Γ, VASP relaxed 15 defect structures with PBEsol, and then, with r²SCAN+rVV10, the best at each charge that the defect held. A relaxation stops, often at its first step in the second functional, once it is predicted to gain under 4 meV more in the first or 8 meV in the second, and that gain is counted. One that runs out of steps may have up to 50 meV left. The size correction (after Kumagai and Oba) uses a static permittivity of 4.0 to 5.5 by axis.", "Only the nearest neighbours are listed, so longer bonds may be left out.", "The remaining notes are on the crystal's structure and ground state.", "The gap in r²SCAN+rVV10 is typically 20 to 30% too narrow, by our tests."], "caution": "Some of these results are doubtful; see the notes after them.", "structure": {"cell": {"a": 8.066, "b": 8.049, "c": 3.724, "beta": 90.97}, "sites": [["Mg", "2a", 0, 0, 0], ["N", "4i", 0.2654, 0, 0.0079], ["H", "4i", 0.316, 0, 0.7599], ["H", "8j", 0.1851, 0.3989, 0.8645], ["Cl", "4h", 0, 0.2162, 0.5]], "relaxed_in": "r²SCAN+rVV10", "starting_structure": "a calculated one from the Materials Project"}, "values": {"stable_charges": null, "transition_levels": null, "formation_energy_with_fermi_level_at_valence_band_top_eV": null, "formation_energy_with_fermi_level_in_mid_gap_eV": null}, "ground_state": {"method": "r²SCAN+rVV10", "program": "our DFT code", "energy_above_hull_meV_per_atom": 0, "magnetic_order": "none"}, "notes_on_the_results": {"notes": ["The perfect crystal gains by a distortion that a defect or a carrier set off in another calculation, so it is probably unstable at 0 K, and these numbers are for the undistorted form.", "The band edges are HSE06's, by our DFT code, 6.4 eV apart. Aligned by the mean electrostatic potential, HSE06's valence-band top lies 0.62 eV below r²SCAN+rVV10's, and its conduction-band bottom 0.26 eV above r²SCAN+rVV10's, whose gap is 5.49 eV with the supercell's settings. Unless it is said below, a deep level stays put while those edges move, so its depth changes by that edge's shift.", "The defect's levels aren't settled, since at a charge of 0 and −1 the whole cell rearranged.", "The study goes on without counting those runs of the defect, so none of the numbers below is settled. That leaves no calculated state at a charge of 0, though one there may be stable. It may lie far lower, so any formation energy below may be far too high, and any charge beyond those that were calculated is a guess. As the Fermi level rises through the gap, the defect's charge goes from 0 to −1, then −2. (0/−1) isn't settled: at a charge of 0, a state that holds its hole may be missing. (−1/−2) lies 3.58 eV above the valence-band top and 2.79 eV below the conduction-band bottom: its hole traps itself on a single N (one with 3 H neighbours). That comes from the closed shell's own orbital, counted from the band edge, which avoids the self-interaction that spreads such a carrier. This level moves with that edge, so HSE06's shift is no part of its depth. It isn't known whether the defect can turn positive.", "At a charge of −2, one H atom nearby moves 1.5 Å towards the site, and then has 1 N at 1.02 Å, while 8 other H atoms move 0.8 to 1.4 Å. At a charge of −1 the defect has the trapped hole. 74% of its orbital is on one N, with 19% on one Cl nearby. The N's 3 bonds to H, of 1.02 Å, hardly change. The N moves 0.36 Å relative to those neighbours.", "Formation energy, not settled: 2.65 eV with the Fermi level in mid-gap (5.59 eV or less at the valence-band top and −3.32 eV at the conduction-band bottom), with a chemical potential, counted from the element at 0 K, of −2.85 eV for Mg, in equilibrium with N₂ gas at 1000 K and 1 bar, solid MgCl₂ from the Materials Project and solid NH₄Cl from the Materials Project. By these energies the crystal can't form from Cl₂, H₂ and N₂ at 1000 K and 1 bar (−1.20 eV for Cl, −0.71 eV for H and −1.03 eV for N), so the growth that needs the least of those gases is taken, whether or not it is the best. Under the conditions that favour it least, it costs 1.87 eV more. Where the energy is below zero, the defect would form until it had moved the Fermi level.", "At a charge of −1 the defect can capture an electron from the conduction-band bottom, which frees 2.79 eV. Its luminescence isn't settled, since its levels aren't, so these numbers are only for information. The atoms then move, by 4.8 amu^½ Å in mass-weighted distance, and give 1.57 eV to phonons, so the emission peaks at 1.22 eV. Of that relaxation, 0.38 eV is the correction for the cell's size, mostly for the ions' polarisation beyond it. The motion and its forces are only those within the cell. By the forces that set off that motion, the phonons' mean energy is 75 meV, and so the Huang–Rhys factor is 21. That makes the band 0.81 eV wide at half its height in the cold, and 0.85 eV at 300 K. The two states' parabolas cross 0.24 eV up, which is the classical barrier to capture without light. Any error in HSE06's gap passes into these energies.", "At a charge of +2, 0 and −1 at least one starting structure didn't settle, or rearranged the whole cell, and is left out. At a charge of 0 or above, the vacancy's holes can bond the anions around it in many ways. So further starting structures brought those anions together, or moved one towards the empty site. The most promising new structures, if any, were also relaxed in r²SCAN+rVV10, and count where it finds them clearly lower. A still lower one isn't ruled out.", "These further numbers aren't settled. States at a charge of 0 and −1 aren't counted, since the whole cell rearranged. If they are counted, then by r²SCAN+rVV10's own states, at 0, −1 and −2, without the trapped one, (0/−1) lies 1.97 eV above the valence-band top, and (−1/−2) lies 2.59 eV above the valence-band top.", "The remaining notes are on the crystal's structure and ground state.", "The crystal's relaxation began in space group C2 with 11 atoms in the primitive cell, and ended within 0.03 Å of the higher symmetry of space group C2/m."], "on_the_method": {"known_error": "This sort of defect wasn't checked systematically, but donors' levels deeper than 0.1 eV were 0.4 eV from measured ones on average, and anion vacancies' 0.6 eV; formation energies were 0.5 eV off for Schottky and Frenkel pairs, nearly all in halides, and a like calculation of neutral oxygen vacancies was 0.8 eV off."}}, "run_times": {"this_property": ["Our DFT code, r²SCAN single point, 2 runs (11 atoms): 6 s (72 k-points) and 12 s (320 k-points) on 4 vCPUs (Intel Xeon).", "Our DFT code, r²SCAN single point with band energies, 3 runs (11 atoms): from 7 s (72 k-points, bands at 5 k-points) to 11 s (72 k-points, bands at 151 k-points) on 4 vCPUs (Intel Xeon), summing to 27 s.", "Our DFT code, HSE06 single point (11 atoms, 54 k-points): 15 s on 16 vCPUs (Intel Xeon).", "Our DFT code, r²SCAN DFPT Γ-point phonons, permittivity and Born charges with their ground state (11 atoms, 72 k-points, further k-points of its own for the field's response): 19 s on 16 vCPUs (Intel Xeon).", "pydefect, finite-size charge corrections, 16 runs: 2 to 4 s each on 4 vCPUs, summing to 43 s.", "Its runs, timed or not, include those on the perfect crystal, and any on an element, but not those behind its hull of competing phases."]}}